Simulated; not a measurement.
{"formula": "Ca3SbBO3", "space_group": "P6_3/mmc", "property": "point defect", "of": {"defect": "Si on B's site"}, "method": {"name": "HSE06 supercell at one k-point, with the atoms held where r²SCAN left them after a search in PBEsol, and corrected for its size", "program": "VASP 6.6.1, with our DFT code for the band gap and the permittivities, and pydefect 0.10.1 for the correction"}, "notes": ["Charges from +1 to −1 were calculated, in a supercell of 64 atoms whose images lie 10.3 Å apart. There, at one mean-value k-point, away from Γ, VASP relaxed eight defect structures with PBEsol, and then, with r²SCAN, the best at each charge that the defect held. A relaxation stops, often at its first step in the second functional, once it is predicted to gain under 4 meV more in the first or 8 meV in the second, and that gain is counted. One that runs out of steps may have up to 50 meV left. The size correction (after Kumagai and Oba) uses a static permittivity of 10.0 to 13.8 by axis.", "Only the nearest neighbours are listed, so longer bonds may be left out.", "The remaining notes are on the crystal's structure and ground state.", "The gap in r²SCAN is typically 20 to 30% too narrow, by our tests.", "With spin–orbit coupling a gap in r²SCAN is usually too narrow, so it needn't be nearer the real one than the gap without."], "caution": "Some of these results are doubtful; see the notes after them.", "values": {"host_band_gap_eV": 2.89, "stable_charges": [1, 0, -1], "transition_levels": [{"charges": "+1/0", "above_valence_band_eV": 0.97, "below_conduction_band_eV": 1.93}, {"charges": "0/-1", "above_valence_band_eV": 1.6, "below_conduction_band_eV": 1.29}]}, "structure": {"cell": {"a": 5.132, "c": 12.781}, "sites": [["Ca", "2b", 0, 0, 0.25], ["Ca", "4f", "1/3", "2/3", 0.6135], ["Sb", "2a", 0, 0, 0], ["B", "2c", "1/3", "2/3", 0.25], ["O", "6h", 0.4879, 0.9758, 0.25]], "relaxed_in": "r²SCAN", "starting_structure": "a calculated one, made by putting other elements into a structure from the Materials Project or the Crystallography Open Database and relaxing it with the learned potential PET-OMat"}, "ground_state": {"method": "r²SCAN", "program": "our DFT code", "energy_above_hull_meV_per_atom": 0, "magnetic_order": "none"}, "notes_on_the_results": {"notes": ["VASP then ran HSE06 on three of the defect's structures and on the perfect cell, with the atoms held. Those are the states that were stable in r²SCAN or might become so, and the hybrid hasn't tested any other charge. The valence-band top is the perfect cell's highest level, moved by r²SCAN's step from its k-point to the true top, and the gap of 2.9 eV is HSE06's by our DFT code. These values leave out spin–orbit coupling, which narrows the ground state's gap by 0.16 eV.", "As the Fermi level rises through the gap, the defect's charge goes from +1 to 0, then −1. (+1/0) lies 0.97 eV above the valence-band top and 1.93 eV below the conduction-band bottom. (0/−1) lies 1.60 eV above the valence-band top and 1.29 eV below the conduction-band bottom.", "Counting from the valence-band top, the study from r²SCAN's energies, in the same gap, has (+1/0) at 0.77 eV; (0/−1) at 1.52 eV.", "At a charge of +1, it has 3 O at 1.55 Å, where B had 3 O at 1.37 Å. At a charge of 0, with one unpaired electron and 43% of the atoms' spin on one Si, it has 3 O at 1.62 Å, where B had 3 O at 1.37 Å, and lies 0.6 Å off the site. At a charge of −1, it has 3 O at 1.67 Å, where B had 3 O at 1.37 Å, and lies 0.8 Å off the site.", "HSE06 often makes so wide a gap too narrow, by a few tenths of an eV or, in the widest, by over 2 eV, so levels may lie further from one edge or both than is given, and one just inside the true gap may be missed."], "on_the_method": {"known_error": "Twenty donors' levels were 0.13 eV from measured ones on average, but the eight deeper than 0.1 eV were 0.3 off and the worst 1.2."}}, "run_times": {"this_property": ["Our DFT code, r²SCAN single point (16 atoms, 50 k-points): 10 s on 4 vCPUs (Intel Xeon).", "Our DFT code, HSE06 single point with band energies (16 atoms, 50 k-points, bands at 1 k-point): 49 s on 16 vCPUs (Intel Xeon).", "Our DFT code, r²SCAN single point with band energies (16 atoms, 108 k-points, bands at 4 k-points): 16 s on 4 vCPUs (Intel Xeon).", "Our DFT code, r²SCAN DFPT Γ-point phonons, permittivity and Born charges with their ground state (16 atoms, 81 k-points, further k-points of its own for the field's response): 46 s on 16 vCPUs (AMD EPYC).", "pydefect, finite-size charge corrections, 9 runs: 2 to 4 s each on 4 vCPUs (Intel Xeon), summing to 25 s.", "Its runs, timed or not, include those on the perfect crystal, and the semilocal search for the defect's structures."]}}